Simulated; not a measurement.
{"formula": "AlP", "space_group": "F-43m", "property": "sound speeds, the Debye temperature, and rough estimates of the thermal conductivity", "method": {"name": "Christoffel's equation for sound, starting from the crystal as relaxed in PBE", "program": "dft", "run_in": "PBE", "by_quantity": ["Debye temperature, longitudinal speed of sound, transverse speed of sound: PBE, from the elastic constants"], "in_general": "The elastic constants, from strained cells in the ground state's own method, give the speeds and the Debye temperature. Cahill's model gives the conductivity of a glass, and Slack's formula a rough one for the crystal, with no scattering calculated and the anharmonicity guessed from Poisson's ratio. In our test on 51 measured crystals, with r²SCAN's elastic constants, Slack's was typically off by a factor of 2.6, either way. The ground state's own program gives the stresses. Our own scripts fit the elastic constants to them, and apply the published formulas."}, "structure": {"cell": {"a": 5.508}, "sites": [["Al", "4a", 0, 0, 0], ["P", "4c", 0.25, 0.25, 0.25]], "relaxed_in": "PBE", "starting_structure": "a measured one from the Crystallography Open Database"}, "values": {"longitudinal_sound_speed_of_a_polycrystal_in_km/s": 7.94, "shear_sound_speed_of_a_polycrystal_in_km/s": 4.51, "Debye_mean_of_the_sound_speeds_in_km/s": 4.98, "highest_sound_speed_in_any_direction_in_km/s": 8.42, "lowest_sound_speed_in_any_direction_in_km/s": 3.73, "acoustic_impedance_of_a_polycrystal_in_MRayl": 18.3, "Debye_temperature_from_the_elastic_constants_in_K": 538, "least_lattice_thermal_conductivity_at_300_K_by_Cahill's_model_in_W/(m_K)": 1.02, "lattice_thermal_conductivity_at_300_K_by_Slack's_formula_in_W/(m_K)": 34.4}, "notes_on_the_results": {"notes": ["Sound, from the elastic constants by the DFT code's PBE: in a polycrystal 7.94 km/s lengthwise and 4.51 in shear, from a bulk modulus of 82.5 GPa, a shear modulus of 46.9 GPa and a density of 2.30 g/cm³. Its acoustic impedance is 18.3 MRayl.", "The three waves' speeds in km/s are 7.38, 5.12 and 5.12 along a. Over all directions they range from 3.73 to 8.42.", "Debye temperature: 538 K, from a mean speed of 4.98 km/s, which is over the single crystal's directions and weights the slowest waves most.", "Cahill's model gives 1.02 W/(m K) at 300 K for the conductivity that its lattice would have as a glass, which is roughly the least that it could have.", "Slack's formula gives 34 W/(m K) at 300 K, for 2 atoms in the primitive cell and a Grüneisen parameter of 1.55, which is only guessed from Poisson's ratio, 0.26. No scattering of phonons was calculated."]}, "run_times": {"this_calculation": ["PBE relaxation in a fixed cell for the elastic constants, 2 runs (2 atoms, 432 k-points, 3 steps): 2 s each on 4 vCPUs (Intel Xeon)."]}}